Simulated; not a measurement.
{"formula": "SrAl2Te4", "space_group": "Cccm", "property": "Bader charges", "method": {"name": "r²SCAN+rVV10, with Bader's analysis of the density", "program": "our DFT code", "known_error": "In our tests on over 100 crystals, our DFT code's and VASP's mean charges of an element differed by 0.01 e in the median, and by about 0.3 e at most, in perchlorates, where our DFT code's match a calculation with all the electrons."}, "notes": ["A Bader charge is not an oxidation state: in a salt it's usually smaller, and in an alloy it also counts how the atoms share the space.", "Our own script averages the atoms' charges, and gives any maximum of the density on a bond between two like atoms of a non-metal or metalloid to those atoms.", "The values leave out spin–orbit coupling.", "The remaining notes are on the crystal's structure and ground state.", "The gap in r²SCAN+rVV10 is typically 20 to 30% too narrow, by our tests.", "With spin–orbit coupling a gap in r²SCAN+rVV10 is usually too narrow, so it needn't be nearer the real one than the gap without."], "structure": {"cell": {"a": 6.726, "b": 11.732, "c": 11.765}, "sites": [["Sr", "4a", 0, 0, 0.25], ["Al", "8l", 0.001, 0.2571, 0], ["Te", "8k", 0.25, 0.25, 0.1723], ["Te", "8l", 0.2391, 0.9221, 0]], "relaxed_in": "r²SCAN+rVV10", "starting_structure": "a calculated one from the Alexandria database"}, "values": {"mean_charges_e": {"Sr": 1.53, "Al": 2.0, "Te": -1.38}, "mean_basin_volumes_Å3": {"Sr": 21.5, "Al": 8.0, "Te": 47.7}}, "ground_state": {"method": "r²SCAN+rVV10", "program": "our DFT code", "energy_above_hull_meV_per_atom": 0, "magnetic_order": "none"}, "run_times": {"this_property": ["Our DFT code, r²SCAN+rVV10 single point with Bader charges (14 atoms, 108 k-points): 25 s on 16 vCPUs (Intel Xeon)."]}}